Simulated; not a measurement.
{"formula": "BaAgScSe3", "space_group": "P2_1/m", "property": "point defect", "of": {"defect": "K on Ba's site"}, "method": {"name": "HSE06 supercell at one k-point, with the atoms held where r²SCAN+rVV10 left them after a search in PBEsol, and corrected for its size", "program": "VASP 6.6.1, with our DFT code for the band gap and the permittivities, and pydefect 0.10.1 for the correction"}, "notes": ["Charges from +1 to −1 were calculated, in a supercell of 48 atoms whose images lie 10.5 Å apart. There, at one mean-value k-point, away from Γ, VASP relaxed eight defect structures with PBEsol, and then, with r²SCAN+rVV10, the best at each charge that the defect held. A relaxation stops, often at its first step in the second functional, once it is predicted to gain under 4 meV more in the first or 8 meV in the second, and that gain is counted. One that runs out of steps may have up to 50 meV left. The size correction (after Kumagai and Oba) uses a static permittivity of 13.0 to 18.9 by axis.", "Only the nearest neighbours are listed, so longer bonds may be left out.", "A shallow level's depth isn't the hybrid's own, since the model takes its mass and permittivity from the study in r²SCAN.", "The remaining notes are on the crystal's structure and ground state.", "r²SCAN+rVV10 puts Cu's and Ag's filled d levels too high, so such a compound's gap is typically 0.6 to 1.1 eV too narrow, and can close."], "caution": "Some of these results are doubtful; see the notes after them.", "structure": {"cell": {"a": 8.223, "b": 4.133, "c": 9.457, "beta": 107.6}, "sites": [["Ag", "2e", 0.0871, 0.25, 0.0933], ["Ba", "2e", 0.2249, 0.25, 0.7607], ["Sc", "2e", 0.6813, 0.25, 0.6533], ["Se", "2e", 0.1038, 0.25, 0.3732], ["Se", "2e", 0.544, 0.25, 0.3568], ["Se", "2e", 0.7278, 0.25, 0.9533]], "relaxed_in": "r²SCAN+rVV10", "starting_structure": "a calculated one from the Alexandria database"}, "values": {"host_band_gap_eV": 1.41, "stable_charges": [0, -1], "transition_levels": [{"charges": "0/-1", "above_valence_band_eV": 0.03, "below_conduction_band_eV": 1.39, "kind": "shallow acceptor"}]}, "ground_state": {"method": "r²SCAN+rVV10", "program": "our DFT code", "energy_above_hull_meV_per_atom": 0, "magnetic_order": "none"}, "notes_on_the_results": {"notes": ["VASP then ran HSE06 on two of the defect's structures and on the perfect cell, with the atoms held. Those are the states that were stable in r²SCAN or might become so, and the hybrid hasn't tested any other charge. The valence-band top is the perfect cell's highest level, moved by r²SCAN's step from its k-point to the true top, and the gap of 1.4 eV is HSE06's by our DFT code.", "As the Fermi level rises through the gap, the defect's charge goes from 0 to −1. (0/−1) is shallow: no deeper state of its hole was found, and a hydrogen-like model with a calculated band mass of 0.52 free-electron masses binds it by roughly 0.027 eV. No positive state was found to be stable in the gap.", "Counting from the valence-band top, the study from r²SCAN+rVV10's energies, in the same gap, has (0/−1) shallow, about 0.027 eV from the valence-band top by a hydrogen-like model.", "At a charge of −1, it has 7 Se at 3.24 to 3.53 Å and 3 Ag at 3.66 to 3.86 Å, where Ba had 7 Se at 3.22 to 3.49 Å and 3 Ag at 3.65 to 3.86 Å.", "In HSE06 some of the charge is in a band at a charge of 0, so that state is left out.", "These further numbers aren't settled. A state at a charge of 0 isn't counted, since some of the charge is in a band. If it is counted, then by HSE06's own states, at 0 and −1, (0/−1) lies 0.06 eV inside the valence band. The energy of so spread a hole depends on the cell. At its one k-point, the perfect crystal's highest filled level lies 0.34 eV below the valence-band top, and the hole gains up to 0.11 eV by exchange with itself.", "Another form of this crystal is 4 meV per atom lower, so this one may be unstable to a distortion that this supercell can't hold."], "on_the_method": {"known_error": "Only two deep acceptors' levels were checked, which were 0.06 and 0.13 eV deeper than measured."}}, "run_times": {"this_property": ["Our DFT code, r²SCAN single point, 2 runs (12 atoms): 12 s (36 k-points) and 22 s (120 k-points) on 4 vCPUs (AMD EPYC).", "Our DFT code, r²SCAN single point with band energies (12 atoms, 80 k-points, bands at 141 k-points): 20 s on 16 vCPUs (AMD EPYC).", "Our DFT code, r²SCAN single point with band energies (12 atoms, 80 k-points, bands at 21 k-points): 25 s on 4 vCPUs (AMD EPYC).", "Our DFT code, HSE06 single point with band energies (12 atoms, 48 k-points, bands at 1 k-point): 3.1 min on 16 vCPUs (AMD EPYC).", "Our DFT code, r²SCAN single point with band energies (12 atoms, 70 k-points, bands at 4 k-points): 17 s on 4 vCPUs (AMD EPYC).", "Our DFT code, r²SCAN DFPT Γ-point phonons, permittivity and Born charges with their ground state (12 atoms, 80 k-points, further k-points of its own for the field's response): 2.4 min on 16 vCPUs (AMD EPYC).", "pydefect, finite-size charge corrections, 9 runs: 2 to 3 s each on 4 vCPUs (AMD EPYC), summing to 19 s.", "Its runs, timed or not, include those on the perfect crystal, and the semilocal search for the defect's structures."]}}